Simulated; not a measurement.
{"subject": "Diffusion of Ge along the coincidence interface of Cu(111) with Ta-terminated WC-type TaN(0001)", "series": ["Solutes and the host's own atoms diffusing along the coincidence interface of Cu(111) with Ta-terminated WC-type TaN(0001), in which the moving element changes", "Diffusion of Ge along interfaces of Cu (fcc), in which the liner or cap changes"], "method": "Plane-wave PAW r²SCAN, at a cutoff of 510 eV, with no spin–orbit coupling, zero-point energy, tunnelling or entropy. The periodic cell has 147 sites and one defect, 8.8 Å from its images. Its size is fixed, as are the atoms at its second interface, 14.7 Å away through the Cu and 11.0 Å on the other side. The perfect crystal's cell has 108 sites, and meshes that are about as dense. A learned potential proposed the defect's forms and the hops between them, some of several atoms at once, from 4.5 Å into the Cu, where heights are negative, to 1.0 Å beyond the interface. The guest wasn't tried on the sites of the TaN or inside that, where it may lie lower. An optimiser of ours then relaxed on r²SCAN's forces the forms that might be lowest, and the forms and saddles of the lowest routes, aiming at 0.03 eV/Å, on 6 k-points and with a Gaussian smearing of 0.25 eV. Those runs had no spin. It passed by those of the host's hops that the potential, corrected by the case's DFT results, put about 0.3 eV or more under their route's top. For some lesser hop it found only a path that stays under the route's top, and no saddle. Hops in which atoms pass from site to site in a ring round the cell were left out. Each relaxed hop was traced from end to end, in steps that move no atom by more than about 1 Å, so a short one may have no points but its ends and its top. No frequencies were calculated. Each energy is a single point on 33 k-points, with a search for lower electronic states, extrapolated from a smearing of 0.15 eV. There the program solves a few k-points and interpolates to the rest, and the search's trials take a coarser mesh. The other methods are such single points on r²SCAN's deciding structures, on 33 k-points, scaled to their own volume of Cu: PBEsol (480 eV, lengths × 0.9964) and RPBE (480 eV, lengths × 1.0269). Lengths, charges and moments are r²SCAN's. A route is a chain of hops that carries Ge on without end, at least partly along the named direction, and its migration barrier is its highest point over that defect's lowest form. A guest and its vacancy or extra atom travel together, within about half the cell's width, so routes on which they part are left out. Each activation energy counts from the lowest state in its own cell, so where the interface binds the mover it can have a higher one than the crystal and still carry more. An activation energy adds the cost of forming that defect from the lowest state of Ge in the same cell, with the host's atoms taken from or given to the perfect crystal.", "known_errors": "In random cases without a gap, a second search, twice as hard and on another potential, changed the easiest direction's value by 0.03 eV on average (2% of the mean value), and by over 0.1 eV in 4 of 32, and the other direction's by 0.02 eV on average (1% of the mean value), and by over 0.1 eV in 3 of 32. In tests, mostly of metals' grain boundaries, a new search in a cell of about twice the area changed the easiest direction's value by 0.15 eV on average (8% of the mean value), and by over 0.1 eV in 7 of 12, and the other direction's by 0.13 eV on average (6% of the mean value), and by over 0.1 eV in 3 of 11. One ordered boundary or interface at 0 K isn't a real one, which is more disordered and has many routes.", "lab_check": "This sort missed its lab check, of activation energies along wires' interfaces. Differences between liners or caps were off by 0.39 eV, or 128% of their measured size. Real liners and caps are often amorphous, and ours are crystals.", "clean_interface": {"method": "r²SCAN", "surface_cells_of_wire_and_partner": [4, 3], "angle_between_their_shortest_lattice_vectors_deg": 30.0, "wire_strain_percent": 0, "partner_principal_strains_percent": [-0.6, -0.6], "wire_thickness_A": 14.7, "partner_thickness_A": 11.0, "wire_atoms_in_a_full_layer": 12, "wire_atoms_added_at_the_interface": 0, "wires_outer_layers": [{"atoms": 12, "spacing_from_the_partners_first_layer_A": 2.31}], "pairs_across_the_interface": {"Cu-N": {"shortest_A": 3.84}, "Cu-Ta": {"shortest_A": 2.54, "within_3.62_A": {"pairs_per_nm2": 54.2, "mean_A": 2.9}}}, "work_of_separation_J_m2": 3.86, "work_of_parting_one_layer_within_the_wire_J_m2": 3.1, "found_by": "learned potentials' searches over translations and the number of the wire's atoms, with the lowest forms relaxed in r²SCAN. The orientation and termination were chosen, and the interface was kept sharp."}, "doubts": ["Some of these results are doubtful; see the notes after them."], "in_the_perfect_crystal": [{"defect": "Ge on a site", "searched": {"PET-MAD": {"starts": 5, "forms": 1}, "r²SCAN": {"forms": 1}}, "forms": [{"form": "A", "Ge": {"neighbours_A": {"Cu": [2.55, 2.55, 2.55, 2.55, 2.55, 2.55, 2.55, 2.55, 2.55, 2.55, 2.55, 2.55]}, "next_atom_beyond_those_A": 3.59, "Voronoi_volume_A3": 11.8, "from_the_nearest_Cu_site_A": 0.0, "Bader_charge_e": -0.04}, "over_the_lowest_form_eV": {"r²SCAN": 0.0}}], "lowest_form_over_the_lowest_state_of_Ge_here_eV": {"r²SCAN": 0.0, "PBEsol": 0.0, "RPBE": 0.0}}, {"defect": "Ge in place of Cu, with one Cu vacancy", "searched": {"PET-MAD": {"starts": 20, "forms": 6, "paths": 10}, "r²SCAN": {"forms": 1, "paths": 2, "further_tops_looked_at": 2}}, "forms": [{"form": "A", "Ge": {"neighbours_A": {"Cu": [2.5, 2.5, 2.5, 2.5, 2.54, 2.54, 2.58, 2.58, 2.58, 2.58, 2.6]}, "next_atom_beyond_those_A": 3.53, "Voronoi_volume_A3": 12.6, "from_the_nearest_Cu_site_A": 0.07, "Bader_charge_e": -0.03}, "emptiest_Cu_site_before_it_was_emptied": {"neighbours_A": {"Cu": [2.53, 2.53, 2.53, 2.53, 2.53, 2.53, 2.53, 2.53, 2.53, 2.53, 2.53, 2.53]}, "next_atom_beyond_those_A": 3.58, "Voronoi_volume_A3": 11.4}, "nearest_atom_to_that_site_now_A": 2.45, "Ge_to_that_A": 2.45, "over_the_lowest_form_eV": {"r²SCAN": 0.0}}], "lowest_form_over_the_lowest_state_of_Ge_here_eV": {"r²SCAN": 0.95, "PBEsol": 1.05, "RPBE": 0.84}, "main_hops": [{"hop": 1, "between_forms": ["A", "A"], "atoms_that_move_A": [["Ge", 2.38]], "Ge_at_the_top": {"neighbours_A": {"Cu": [2.33, 2.33, 2.33, 2.33, 2.76, 2.76, 2.76, 2.76]}, "next_atom_beyond_those_A": 3.33, "Voronoi_volume_A3": 14.6, "Bader_charge_e": 0.11}, "top_over_its_two_ends_eV": {"r²SCAN": [0.59, 0.59]}, "top_over_the_lowest_form_eV": {"r²SCAN": 0.59}}, {"hop": 2, "between_forms": ["A", "A"], "atoms_that_move_A": [["Cu", 2.5]], "Cu_at_the_top": {"neighbours_A": {"Cu": [2.32, 2.34, 2.35, 2.71, 2.71, 2.76, 2.76], "Ge": [2.34]}, "next_atom_beyond_those_A": 3.29, "Voronoi_volume_A3": 14.5, "Bader_charge_e": 0.08}, "top_over_its_two_ends_eV": {"r²SCAN": [0.8, 0.8]}, "top_over_the_lowest_form_eV": {"r²SCAN": 0.8}}], "lowest_route_in_any_direction": {"hops_in_a_repeat": 4, "repeat_A": 2.53, "highest_hop": 2, "migration_barrier_eV": {"r²SCAN": 0.8, "PBEsol": 0.82, "RPBE": 0.68}}}, {"defect": "Ge as an interstitial, or on a site beside an interstitial Cu atom", "not_calculated": "The learned potential put this defect's forms, and any routes that it found, over 1 eV above another's."}], "at_the_interface": [{"defect": "Ge on a site", "searched": {"PET-MAD": {"starts": 20, "forms": 4}, "r²SCAN": {"forms": 2}}, "forms": [{"form": "A", "Ge": {"height_A": -1.11, "neighbours_A": {"Cu": [2.37, 2.37, 2.37, 2.6, 2.6, 2.6, 2.72, 2.72, 2.73], "Ta": [2.81, 2.82, 2.82]}, "next_atom_beyond_those_A": 3.63, "Voronoi_volume_A3": 12.5, "from_the_nearest_Cu_site_A": 0.01, "Bader_charge_e": -0.35}, "over_the_lowest_form_eV": {"r²SCAN": 0.0}}], "lowest_form_over_the_lowest_state_of_Ge_here_eV": {"r²SCAN": 0.0, "PBEsol": 0.0, "RPBE": 0.0}}, {"defect": "Ge in place of Cu, with one Cu vacancy", "searched": {"PET-MAD": {"starts": 96, "forms": 64, "paths": 130}, "r²SCAN": {"forms": 12, "paths": 14, "further_tops_looked_at": 5}}, "forms": [{"form": "A", "Ge": {"height_A": -1.12, "neighbours_A": {"Cu": [2.38, 2.38, 2.38, 2.49, 2.49, 2.49], "Ta": [2.78, 2.78, 2.79]}, "next_atom_beyond_those_A": 3.55, "Voronoi_volume_A3": 13.3, "from_the_nearest_Cu_site_A": 0.0, "Bader_charge_e": -0.42}, "emptiest_Cu_site_before_it_was_emptied": {"height_A": -1.12, "neighbours_A": {"Cu": [2.36, 2.36, 2.36, 2.57, 2.57, 2.57, 2.7, 2.7, 2.7], "Ta": [2.82, 2.82, 2.82]}, "next_atom_beyond_those_A": 3.6, "Voronoi_volume_A3": 12.3}, "nearest_atom_to_that_site_now_A": 1.52, "Ge_to_that_A": 5.05, "host_atoms_well_off_their_sites": 3, "over_the_lowest_form_eV": {"r²SCAN": 0.0}}, {"form": "B", "Ge": {"height_A": -1.09, "neighbours_A": {"Cu": [2.36, 2.42, 2.51, 2.52, 2.62, 2.77, 2.79, 2.87], "Ta": [2.59, 2.8]}, "next_atom_beyond_those_A": 3.27, "Voronoi_volume_A3": 13.7, "from_the_nearest_Cu_site_A": 0.55, "Bader_charge_e": -0.33}, "emptiest_Cu_site_before_it_was_emptied": {"height_A": -1.12, "neighbours_A": {"Cu": [2.36, 2.36, 2.36, 2.57, 2.57, 2.57, 2.7, 2.7, 2.7], "Ta": [2.82, 2.82, 2.82]}, "next_atom_beyond_those_A": 3.6, "Voronoi_volume_A3": 12.3}, "nearest_atom_to_that_site_now_A": 1.43, "Ge_to_that_A": 3.83, "host_atoms_well_off_their_sites": 3, "over_the_lowest_form_eV": {"r²SCAN": 0.22}}, {"form": "C", "Ge": {"height_A": -1.07, "neighbours_A": {"Cu": [2.37, 2.48, 2.51, 2.51, 2.59, 2.59, 2.71, 2.77], "Ta": [2.61, 2.82]}, "next_atom_beyond_those_A": 3.17, "Voronoi_volume_A3": 13.6, "from_the_nearest_Cu_site_A": 0.39, "Bader_charge_e": -0.34}, "emptiest_Cu_site_before_it_was_emptied": {"height_A": -1.16, "neighbours_A": {"Cu": [2.36, 2.48, 2.54, 2.54, 2.54, 2.55, 2.55, 2.61, 2.7], "Ta": [2.54]}, "next_atom_beyond_those_A": 3.12, "Voronoi_volume_A3": 12.6}, "nearest_atom_to_that_site_now_A": 1.69, "Ge_to_that_A": 2.38, "over_the_lowest_form_eV": {"r²SCAN": 0.28}}], "main_hops": [{"hop": 1, "between_forms": ["one that isn't listed", "one that isn't listed"], "atoms_that_move_A": [["Cu", 2.09], ["Cu", 1.8], ["Cu", 1.09], ["Cu", 0.9], ["Cu", 0.81]], "Cu_at_the_top": {"height_A": -1.1, "neighbours_A": {"Cu": [2.31, 2.4, 2.51, 2.57, 2.67, 2.71, 2.95], "Ge": [2.45], "Ta": [2.75, 2.76, 3.03]}, "next_atom_beyond_those_A": 3.37, "Voronoi_volume_A3": 13.5, "Bader_charge_e": -0.16}, "top_over_the_lowest_form_eV": {"r²SCAN": 0.64}}, {"hop": 2, "between_forms": ["B", "C"], "atoms_that_move_A": [["Ge", 1.84], ["Cu", 1.57], ["Cu", 1.13], ["Cu", 0.99]], "Ge_at_the_top": {"height_A": -1.05, "neighbours_A": {"Cu": [2.32, 2.36, 2.37, 2.43], "Ta": [2.65, 2.81, 2.87]}, "next_atom_beyond_those_A": 2.96, "Voronoi_volume_A3": 14.6, "Bader_charge_e": -0.33}, "top_over_its_two_ends_eV": {"r²SCAN": [0.52, 0.46]}}], "lowest_route_along_[-101]": {"highest_hop": 2}, "lowest_route_along_[1-21]": {"highest_hop": 2}}, {"defect": "Ge as an interstitial, or on a site beside an interstitial Cu atom", "no_result": "No form of it was relaxed at the interface in an otherwise unchanged host."}], "result": {"in the perfect crystal": {"carried_in_r²SCAN_by": "Ge in place of Cu, with one Cu vacancy", "activation_energy_eV": {"r²SCAN": 1.75, "PBEsol": 1.88, "RPBE": 1.52}}, "along [-101]": {"carried_in_r²SCAN_by": "Ge in place of Cu, with one Cu vacancy", "activation_energy_eV": {"r²SCAN": 1.08, "PBEsol": 1.16, "RPBE": 0.87}}, "along [1-21]": {"carried_in_r²SCAN_by": "Ge in place of Cu, with one Cu vacancy", "activation_energy_eV": {"r²SCAN": 1.08, "PBEsol": 1.16, "RPBE": 0.87}}, "segregation_energy_eV_negative_if_bound": {"r²SCAN": -0.44, "PBEsol": -0.38, "RPBE": -0.4}, "with_the_segregation_energy_counted": {"about": "That difference plus the segregation energy is the change in the activation energy of the flux of Ge, while it's dilute and in equilibrium with the perfect crystal. A strongly bound one soon fills its sites, and then gains less.", "easiest_direction_less_the_perfect_crystal_eV": {"r²SCAN": -1.12, "PBEsol": -1.1, "RPBE": -1.05}, "agreement": "The methods agree on the sign. In r²SCAN, PBEsol and RPBE that flux has a lower activation energy along the interface. They span 0.07 eV, or 6% of the largest."}, "log10_rates": {"about": "The common logarithm of (kT/h) exp(−E/kT), per second, with that activation energy as E. The prefactor is assumed, and entropies and correlation are left out, so it may be off by a few powers of ten.", "at_100_C": {"easiest direction": {"r²SCAN": -1.7, "PBEsol": -2.8, "RPBE": 1.1, "spread": 3.9}, "perfect crystal": {"r²SCAN": -10.7, "PBEsol": -12.5, "RPBE": -7.6, "spread": 4.9}}, "at_400_C": {"easiest direction": {"r²SCAN": 5.1, "PBEsol": 4.5, "RPBE": 6.6, "spread": 2.1}, "perfect crystal": {"r²SCAN": 0.0, "PBEsol": -0.9, "RPBE": 1.8, "spread": 2.7}}}}, "structures": {"of": "Ge in place of Cu, with one Cu vacancy, at the interface, relaxed in r²SCAN", "cell_A": [[7.5849, 4.3791, 0.0], [-7.5849, 4.3791, 0.0], [0.0, 0.0, 25.7241]], "interface_at_z_A": 12.86, "symbols": "N N N Ta Ta Ta N N N Ta Ta Ta N N N Ta Ta Ta Cu Cu Cu Cu Cu Cu Cu Cu Cu Cu Cu Cu Ta Ta Ta N N N Ta Ta Ta N N N Ta Ta Ta Ta Ta Ta N N N Ta Ta Ta N N N Ta Ta Ta Ta Ta Ta N N N Ta Ta Ta N N N Ta Ta Ta Cu Cu Cu Cu Cu Cu Cu Cu Cu Cu Cu Cu Cu Cu Cu Cu Cu Cu Cu Cu Cu Cu Cu Cu Cu Cu Cu Cu Cu Cu Cu Cu Cu Cu Cu Cu Cu Cu Cu Cu Cu Cu Cu Cu Cu Cu Cu Cu Cu Cu Cu Cu Cu Cu Cu Cu Cu Cu Cu Cu Cu Cu Cu Cu Cu Cu Cu Cu Cu Cu Ge", "lowest_form_A": [[2.48, 4.38, 21.23], [2.49, 1.46, 21.23], [-0.05, 2.93, 21.23], [1.62, 0.02, 22.7], [4.19, 1.46, 22.7], [1.63, 2.9, 22.7], [-0.05, 8.76, 21.23], [-0.04, 5.84, 21.23], [-2.58, 7.31, 21.23], [-0.9, 4.4, 22.7], [1.66, 5.84, 22.7], [-0.9, 7.28, 22.7], [5.01, 8.76, 21.23], [5.01, 5.84, 21.23], [2.48, 7.31, 21.23], [4.15, 4.4, 22.7], [6.72, 5.84, 22.7], [4.15, 7.28, 22.7], [0.8, 1.46, 24.98], [-0.38, 3.5, 25.01], [2.15, 3.8, 25.01], [3.15, 1.46, 25.01], [-1.73, 5.84, 24.98], [-2.91, 7.88, 25.01], [-0.38, 8.18, 25.01], [0.62, 5.84, 25.01], [3.32, 5.84, 24.98], [2.14, 7.88, 25.01], [4.68, 8.18, 25.01], [5.68, 5.84, 25.01], [1.63, -0.02, 13.95], [4.2, 1.45, 14.03], [1.66, 2.92, 13.95], [2.48, 4.38, 15.48], [2.48, 1.45, 15.45], [-0.04, 2.93, 15.45], [1.64, 0.0, 16.89], [4.16, 1.46, 16.91], [1.64, 2.92, 16.89], [5.01, 0.0, 18.36], [2.48, 1.46, 18.35], [-0.04, 2.92, 18.35], [1.64, 0.0, 19.8], [4.16, 1.46, 19.8], [1.64, 2.92, 19.8], [-0.9, 4.42, 14.03], [1.64, 5.84, 14.04], [-0.92, 7.28, 14.03], [-0.06, 8.76, 15.45], [-0.05, 5.84, 15.5], [-2.58, 7.3, 15.5], [-0.89, 4.38, 16.91], [1.64, 5.84, 16.91], [-0.89, 7.3, 16.91], [2.48, 4.38, 18.35], [-0.05, 5.84, 18.36], [-2.58, 7.3, 18.36], [-0.89, 4.38, 19.8], [1.64, 5.84, 19.8], [-0.89, 7.3, 19.8], [4.16, 4.39, 14.04], [6.68, 5.86, 13.95], [4.16, 7.3, 14.04], [5.01, 8.76, 15.5], [5.01, 5.84, 15.48], [2.48, 7.3, 15.48], [4.17, 4.38, 16.91], [6.7, 5.84, 16.89], [4.17, 7.3, 16.91], [7.54, 4.38, 18.35], [5.01, 5.84, 18.35], [2.48, 7.3, 18.35], [4.17, 4.38, 19.8], [6.7, 5.84, 19.8], [4.17, 7.3, 19.8], [2.04, 0.7, 1.38], [0.83, 2.92, 1.38], [3.32, 2.92, 1.36], [4.57, 0.77, 1.37], [3.33, 0.0, 3.44], [2.06, 2.18, 3.46], [-0.46, 2.2, 3.46], [0.79, 0.01, 3.46], [0.8, 1.46, 5.55], [-0.46, 3.65, 5.52], [2.05, 3.65, 5.52], [3.32, 1.46, 5.52], [2.06, 0.74, 7.64], [0.79, 2.92, 7.64], [3.31, 2.92, 7.6], [4.6, 0.72, 7.56], [3.36, -0.06, 9.64], [2.07, 2.25, 9.75], [-0.52, 2.17, 9.75], [0.84, -0.03, 9.75], [2.39, 4.64, 11.84], [3.13, 1.01, 11.76], [0.02, 3.72, 11.76], [-0.49, 5.08, 1.37], [-1.7, 7.3, 1.37], [0.8, 7.3, 1.37], [2.04, 5.15, 1.37], [0.79, 4.38, 3.44], [-0.46, 6.57, 3.44], [-3.0, 6.58, 3.44], [-1.74, 4.38, 3.44], [-1.73, 5.84, 5.49], [-3.01, 8.03, 5.51], [-0.47, 8.04, 5.52], [0.8, 5.86, 5.51], [-0.46, 5.13, 7.56], [-1.76, 7.3, 7.56], [0.8, 7.32, 7.6], [2.07, 5.11, 7.56], [0.84, 4.45, 9.64], [-0.52, 6.64, 9.62], [-3.03, 6.49, 9.62], [-1.64, 4.4, 9.62], [-0.76, 8.43, 11.76], [0.54, 6.29, 11.76], [-1.73, 5.84, 11.73], [-3.25, 7.59, 11.77], [4.56, 5.08, 1.37], [3.36, 7.3, 1.37], [5.85, 7.3, 1.37], [7.1, 5.15, 1.38], [5.85, 4.38, 3.44], [4.6, 6.56, 3.44], [2.06, 6.58, 3.44], [3.31, 4.38, 3.44], [3.32, 5.84, 5.5], [2.06, 8.04, 5.52], [4.6, 8.02, 5.51], [5.86, 5.84, 5.52], [4.59, 5.12, 7.56], [3.32, 7.3, 7.56], [5.86, 7.29, 7.6], [7.12, 5.11, 7.64], [5.77, 4.39, 9.64], [4.57, 6.6, 9.64], [2.04, 6.54, 9.64], [3.36, 4.39, 9.64], [5.1, 8.03, 11.76], [4.83, 5.63, 11.84], [2.76, 7.25, 11.84], [0.79, 1.46, 11.74]], "top_of_the_easiest_route_A": [[2.48, 4.38, 21.23], [2.49, 1.46, 21.23], [-0.05, 2.93, 21.23], [1.62, 0.02, 22.7], [4.19, 1.46, 22.7], [1.63, 2.9, 22.7], [-0.05, 8.76, 21.23], [-0.04, 5.84, 21.23], [-2.58, 7.31, 21.23], [-0.9, 4.4, 22.7], [1.66, 5.84, 22.7], [-0.9, 7.28, 22.7], [5.01, 8.76, 21.23], [5.01, 5.84, 21.23], [2.48, 7.31, 21.23], [4.15, 4.4, 22.7], [6.72, 5.84, 22.7], [4.15, 7.28, 22.7], [0.8, 1.46, 24.98], [-0.38, 3.5, 25.01], [2.15, 3.8, 25.01], [3.15, 1.46, 25.01], [-1.73, 5.84, 24.98], [-2.91, 7.88, 25.01], [-0.38, 8.18, 25.01], [0.62, 5.84, 25.01], [3.32, 5.84, 24.98], [2.14, 7.88, 25.01], [4.68, 8.18, 25.01], [5.68, 5.84, 25.01], [1.64, 0.06, 13.98], [4.19, 1.48, 14.02], [1.65, 2.95, 13.96], [2.48, 4.41, 15.47], [2.49, 1.49, 15.46], [-0.03, 2.94, 15.47], [1.64, 0.02, 16.9], [4.17, 1.47, 16.91], [1.64, 2.94, 16.89], [5.01, 0.01, 18.35], [2.48, 1.47, 18.35], [-0.04, 2.93, 18.36], [1.64, 0.01, 19.8], [4.17, 1.47, 19.8], [1.64, 2.93, 19.8], [-0.9, 4.4, 14.03], [1.63, 5.9, 14.0], [-0.93, 7.33, 14.04], [-0.04, 8.78, 15.49], [-0.05, 5.86, 15.48], [-2.58, 7.32, 15.5], [-0.88, 4.39, 16.91], [1.64, 5.86, 16.9], [-0.88, 7.32, 16.92], [2.48, 4.39, 18.35], [-0.04, 5.85, 18.36], [-2.57, 7.31, 18.36], [-0.89, 4.39, 19.8], [1.64, 5.85, 19.8], [-0.89, 7.31, 19.81], [4.18, 4.41, 14.06], [6.72, 5.85, 14.04], [4.17, 7.28, 13.97], [5.01, 8.76, 15.47], [5.02, 5.86, 15.49], [2.49, 7.33, 15.46], [4.17, 4.4, 16.92], [6.7, 5.86, 16.91], [4.17, 7.31, 16.9], [7.54, 4.39, 18.36], [5.01, 5.85, 18.36], [2.48, 7.31, 18.35], [4.17, 4.39, 19.81], [6.7, 5.85, 19.8], [4.17, 7.31, 19.8], [2.02, 0.66, 1.37], [0.82, 2.87, 1.37], [3.31, 2.89, 1.37], [4.56, 0.73, 1.38], [3.29, -0.07, 3.44], [2.03, 2.11, 3.44], [-0.5, 2.12, 3.44], [0.76, -0.08, 3.44], [0.75, 1.34, 5.49], [-0.52, 3.54, 5.49], [2.01, 3.54, 5.51], [3.28, 1.37, 5.51], [2.01, 0.6, 7.54], [0.72, 2.76, 7.53], [3.27, 2.79, 7.6], [4.52, 0.61, 7.59], [3.23, -0.12, 9.68], [1.94, 2.04, 9.59], [-0.6, 1.96, 9.6], [0.79, -0.15, 9.61], [2.87, 1.6, 11.79], [0.58, 1.4, 11.71], [-0.98, 3.16, 11.73], [-0.51, 5.04, 1.36], [-1.71, 7.26, 1.38], [0.78, 7.26, 1.36], [2.03, 5.11, 1.38], [0.76, 4.3, 3.43], [-0.5, 6.49, 3.43], [-3.03, 6.51, 3.45], [-1.78, 4.31, 3.44], [-1.78, 5.74, 5.5], [-3.04, 7.94, 5.54], [-0.51, 7.91, 5.5], [0.76, 5.73, 5.5], [-0.54, 4.98, 7.54], [-1.8, 7.17, 7.58], [0.76, 7.15, 7.56], [2.01, 4.96, 7.59], [0.68, 4.17, 9.55], [-0.5, 6.45, 9.57], [-3.06, 6.35, 9.74], [-1.8, 4.24, 9.62], [-0.2, 7.97, 11.71], [-1.22, 5.76, 11.76], [-2.83, 7.54, 11.86], [4.55, 5.04, 1.38], [3.35, 7.26, 1.38], [5.83, 7.26, 1.36], [7.08, 5.11, 1.37], [5.82, 4.31, 3.45], [4.56, 6.49, 3.46], [2.04, 6.5, 3.45], [3.29, 4.31, 3.45], [3.29, 5.74, 5.54], [2.02, 7.92, 5.51], [4.54, 7.93, 5.52], [5.81, 5.74, 5.53], [4.54, 4.99, 7.66], [3.27, 7.16, 7.63], [5.78, 7.17, 7.59], [7.06, 4.94, 7.56], [5.79, 4.17, 9.72], [4.48, 6.46, 9.83], [1.98, 6.35, 9.69], [3.29, 4.16, 9.7], [4.52, 8.64, 11.79], [5.52, 5.44, 11.82], [3.15, 5.34, 11.8], [2.29, 7.65, 11.78], [0.91, 4.6, 11.81]]}, "notes_on_the_results": {"doubts": ["For Ge in place of Cu, with one Cu vacancy, at the interface: in this narrow cell it can travel through its periodic image, by a closed row of displaced atoms or by leaving a part of itself behind, which is no lone defect's route. Such forms, and the hops whose proposed paths do so, were set aside. "]}, "run_times": ["search for forms and paths on the learned potential PET-MAD, 31 runs (107 to 148 atoms): 2 to 4,764 s each on 8 vCPUs (AMD EPYC, Intel Xeon).", "search for forms and paths on the learned potential PET-MAD, 4 runs (146 to 148 atoms): 3 to 3,148 s each on 16 vCPUs (AMD EPYC, Intel Xeon).", "force constants on the learned potential PET-MAD, from which DFT's optimiser starts, 22 runs (146 to 148 atoms): 43 to 213 s each on 8 vCPUs (AMD EPYC, Intel Xeon).", "r²SCAN relaxations of forms, paths and saddles in the DFT code, 32 runs (146 to 148 atoms): 14 to 259 s each on one H100.", "r²SCAN single point, with a search for lower electronic states, in the DFT code, 11 runs (107 to 147 atoms): 37 to 78 s each on one H100.", "PBEsol stresses of the perfect crystal, for its lattice, in the DFT code (1 atoms): 4 s on 16 vCPUs (AMD EPYC).", "PBEsol single point, with a search for lower electronic states, in the DFT code, 7 runs (107 to 147 atoms): 22 to 40 s each on one H100.", "RPBE stresses of the perfect crystal, for its lattice, in the DFT code (1 atoms): 5 s on 16 vCPUs (AMD EPYC).", "RPBE single point, with a search for lower electronic states, in the DFT code, 7 runs (107 to 147 atoms): 24 to 37 s each on one H100.", "r²SCAN single point, with a search for lower electronic states, in the DFT code (147 atoms): 59 s on one H200.", "PBEsol single point, with a search for lower electronic states, in the DFT code (147 atoms): 34 s on one H200.", "RPBE single point, with a search for lower electronic states, in the DFT code (147 atoms): 35 s on one H200.", "r²SCAN relaxations of forms, paths and saddles in the DFT code, 4 runs (107 to 108 atoms): 306 to 628 s each on 8 vCPUs (AMD EPYC 9755)."]}